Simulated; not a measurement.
{"formula": "FeAu4", "space_group": "I4/m", "property": "altermagnetism and spin splitting", "method": {"name": "r²SCAN", "program": "dft", "known_error": "Its classing of a given order agreed with a second analysis for all 137 antiferromagnets in our tests, so it is as sure as the calculated order and structure."}, "notes": ["These values belong to the calculated collinear order, which may well not be the real one, and another order would have others.", "The values leave out spin–orbit coupling.", "The remaining notes are on the crystal's structure and ground state.", "r²SCAN puts the magnetic metals Cr, Fe and Co too low in energy beside many of their compounds, so one that has been made can seem unstable, most of all where that element is among its competing phases.", "A non-collinear magnetic order, of which none was calculated, may be lower.", "r²SCAN can give a metal moments that are too large, or that the real one lacks, and can choose the wrong order."], "caution": "The crystal's structure or ground state is in some doubt; see the notes after the results.", "values": {"is_altermagnet": false, "largest_spin_moment_within_a_sphere_μB": 3.38}, "structure": {"cell": {"a": 6.478, "c": 3.981}, "sites": [["Fe", "2a", 0, 0, 0], ["Au", "8h", 0.2058, 0.3978, 0]], "relaxed_in": "r²SCAN", "starting_structure": "a calculated one from the Alexandria database"}, "ground_state": {"method": "r²SCAN", "program": "dft", "energy_above_hull_meV_per_atom": 52, "magnetic_order": "antiferromagnetic"}, "notes_on_the_results": {"notes": ["In the calculated order, spins are opposed in all of the Fe–Fe pairs at 3.98 Å and in half at 4.99 Å. The real crystal's pattern can be another.", "It isn't an altermagnet, since a translation takes one spin's atoms to the other's, which makes the two spins' bands the same at every k-point. None of the orders that were searched is one.", "The remaining notes are on the crystal's structure and ground state.", "In its magnetic order, a distortion strains the crystal by up to 1.6% and shifts atoms by up to 0.01 Å, which is averaged out in the structure that is given."]}}